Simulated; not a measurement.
{"formula": "Li6Mn5O10", "space_group": "Cm", "property": "band gap", "method": {"name": "HSE06, without phonons or spin–orbit coupling", "program": "dft", "known_error": "In our tests on 44 magnetic insulators of 3d metals, HSE06 missed the measured gap, mostly an edge of absorption, by 0.7 eV on average, and was usually too wide."}, "notes": ["Whether the gap is direct is judged in the zone of the magnetic cell, which is twice as large as the crystal's primitive cell and folds its bands.", "The remaining notes are on the crystal's structure and ground state.", "r²SCAN+U can choose the wrong magnetic order, or give one to a crystal that really has none."], "caution": "The crystal's structure or ground state is in some doubt; see the notes after the results.", "values": {"band_gap_eV": 2.19, "gap_type": "indirect", "least_direct_gap_eV": 2.31, "sizes_of_the_largest_moments_within_atomic_spheres_μB": {"Mn": 4.15}}, "structure": {"cell": {"a": 5.629, "b": 14.522, "c": 5.109, "beta": 92.55}, "sites": [["Li", "4b", 0, 0.0919, 0], ["Li", "4b", 0.1014, 0.3986, 0.8208], ["Li", "4b", 0.1601, 0.2161, 0.8057], ["Mn", "2a", 0.8439, 0, 0.4346], ["Mn", "4b", 0.3305, 0.2963, 0.382], ["Mn", "4b", 0.3486, 0.098, 0.3719], ["O", "2a", 0.1772, 0, 0.1911], ["O", "2a", 0.4823, 0, 0.593], ["O", "4b", 0.1841, 0.1934, 0.1764], ["O", "4b", 0.197, 0.392, 0.1742], ["O", "4b", 0.4416, 0.3807, 0.6486], ["O", "4b", 0.4522, 0.1963, 0.6058]], "relaxed_in": "r²SCAN+U (U = 1.7 eV on Mn)", "starting_structure": "a calculated one from the Materials Project"}, "ground_state": {"method": "r²SCAN+U", "program": "dft", "energy_above_hull_meV_per_atom": 58, "band_gap_eV": 0.94, "magnetic_order": "antiferromagnetic"}, "notes_on_the_results": {"notes": ["The remaining notes are on the crystal's structure and ground state.", "In its magnetic order, a distortion strains the crystal by up to 0.2% and shifts atoms by up to 0.02 Å, which is averaged out in the structure that is given."]}, "run_times": {"this_property": ["HSE06 single point with band energies (42 atoms, 24 k-points, bands at 4 k-points, spin-polarised): 4.2 min on 16 vCPUs (Intel Xeon)."]}}